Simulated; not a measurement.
{"formula": "Y6IrSb2", "space_group": "P-62m", "property": "Mössbauer parameters", "of": {"nucleus": "121Sb"}, "method": {"name": "r²SCAN+rVV10", "program": "dft", "known_error": "In our tests its isomer shifts missed 16 measured ones by 0.5 mm/s on average, and its quadrupole couplings missed 83 measured ones of various elements, three of them Sb's, by 10% in the median."}, "notes": ["The parameters are for atoms at rest. Velocities are for the γ ray of 37.13 keV. The coupling is eQVzz, for the ground level's tabulated quadrupole moment Q of −543 mb (Stone, IAEA, INDC(NDS)-0833, 2021).", "The hyperfine field rests on the calculated magnetic order, leaves out its orbital and dipolar parts, and isn't given as a value. At Sb in Pd₂MnSb it was 15% too large (Phys. Rev. C 13, OSTI 7362589).", "The isomer shift is against InSb, from the density at the nucleus by a straight line that is fitted to the measured shifts of 16 sites. In our tests that line put InSb itself at +0.47 mm/s, and not at zero. How well it ranks similar crystals hasn't been tested.", "Spin–orbit coupling is left out, which can move the gradients at and beside Ir and Sb. In our tests it moved some heavy elements' by next to nothing, and Bi's in Bi₂Se₃ by over half.", "The gradients are those of the magnetic state, whose order, uneven filling of the orbitals or slight distortion can give a site a gradient or an asymmetry that the structure's symmetry forbids.", "The remaining notes are on the crystal's structure and ground state.", "r²SCAN+rVV10 can give a metal moments that are too large, or that the real one lacks, and can choose the wrong order."], "values": {"sites": {"Sb": {"isomer_shift_mm_per_s": 1.76, "quadrupole_coupling_mm_per_s": 1.0, "Vzz_1e21_V_per_m2": -2.28, "asymmetry": 0, "Vzz_axis": "along c", "contact_hyperfine_field_T": null}}}, "structure": {"cell": {"a": 8.234, "c": 4.145}, "sites": [["Y", "3f", 0.3994, 0, 0], ["Y", "3g", 0.7591, 0, 0.5], ["Ir", "1a", 0, 0, 0], ["Sb", "2d", "1/3", "2/3", 0.5]], "relaxed_in": "r²SCAN+rVV10", "starting_structure": "a calculated one from the Open Quantum Materials Database"}, "ground_state": {"method": "r²SCAN+rVV10", "program": "dft", "energy_above_hull_meV_per_atom": 19, "magnetic_order": "ferromagnetic"}, "notes_on_the_results": {"notes": ["At Sb the calculation gives a contact hyperfine field of +3.5 T, counted as positive along the crystal's net spin moment.", "By Löwdin's projections, Sb's valence shell holds 1.50 s and 3.95 p electrons, of which the p orbital along the axis of Vzz holds 1.33 electrons, and the two across it 1.31 each on average. These counts move charge from anions to cations, so they compare only between sites with like neighbours, and to about 0.03 electron. In our tests an imbalance of under 0.2 electron followed the gradient poorly. In a few test crystals an s electron was worth about −19 mm/s of shift, and a p electron +1."]}, "run_times": {"this_property": ["r²SCAN+rVV10 single point with electric field gradients, 2 runs (9 atoms, spin-polarised): 84 s (960 k-points) and 1.8 min (2,000 k-points) on 16 vCPUs (AMD EPYC).", "r²SCAN+rVV10 single point (9 atoms, 432 k-points, spin-polarised): 57 s on 16 vCPUs (AMD EPYC).", "Together these used 67 vCPU-minutes."]}}